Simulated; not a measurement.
{"formula": "TaFeNiRh", "space_group": "Pmmm", "property": "orbital make-up of the electronic states", "method": {"name": "r²SCAN, with Löwdin's projections of the states", "program": "our DFT code", "known_error": "In our tests on 61 crystals, our DFT code and VASP agreed within 0.05 eV on a centre and 1 point on a share nine times in ten, but another choice of orbitals often changes a share by 10 to 60% of itself, and typically moves a centre by 0.1 eV, or by 0.3 for an early metal's d and 0.7 for a metal's p."}, "notes": ["Our DFT code projects the states on free atoms' orbitals, made orthogonal by Löwdin's method, and our own script averages over energy, so counts and shares are approximate.", "A shell's centre is the mean energy of the middle 80% of its filled states, over all its element's atoms, and its marks are the means around their 10% and 90% points. Its count includes its share of the bonds, so a formally empty shell has one too.", "Energies are from the Fermi level, and states are counted down to −12 eV, or −17 for Ta 5d. A shell may have gaps between its marks, so its centre is a mean and needn't be a level. Weight in a distant band can pull a mark far out, and the centre too.", "Densities of states are of both spins, and are converged to about 5%, except beside narrow peaks and in dips. Those at the Fermi level are averaged over about 0.1 eV, so beside a steep edge they take in its tail.", "The rest of the states lies in shells that aren't named, such as most elements' outer s, or in no orbital, as between the atoms. Most metals' empty p shells aren't projected on, so their neighbours' counts and shares take in part of that weight.", "These states are calculated without spin–orbit coupling, which would split Ta 5d.", "The remaining notes are on the crystal's structure and ground state.", "r²SCAN puts the magnetic metals Cr, Fe and Co too low in energy beside many of their compounds, so one that has been made can seem unstable, most of all where that element is among its competing phases.", "r²SCAN can give a metal moments that are too large, or that the real one lacks, and can choose the wrong order."], "structure": {"cell": {"a": 3.746, "b": 3.745, "c": 3.761}, "sites": [["Ta", "1a", 0, 0, 0], ["Fe", "1f", 0.5, 0.5, 0], ["Ni", "1g", 0, 0.5, 0.5], ["Rh", "1d", 0.5, 0, 0.5]], "relaxed_in": "r²SCAN", "starting_structure": "a calculated one from the Alexandria database"}, "values": {"filled_shells": {"Ta 5d": {"electrons_per_atom": 4.0, "centre_eV": -3.51, "lower_mark_eV": -5.7, "upper_mark_eV": -1.1}, "Fe 3d": {"electrons_per_atom": 6.7, "centre_eV": -2.77, "lower_mark_eV": -4.8, "upper_mark_eV": -0.9}, "Ni 3d": {"electrons_per_atom": 8.8, "centre_eV": -2.37, "lower_mark_eV": -4.3, "upper_mark_eV": -1.2}, "Rh 4d": {"electrons_per_atom": 8.3, "centre_eV": -3.58, "lower_mark_eV": -5.5, "upper_mark_eV": -1.4}}, "states_at_the_fermi_level_per_eV_per_atom": 0.34, "mean_states_per_eV_per_atom_in_ranges_from_the_fermi_level": {"−1.5 to 0 eV": 0.86, "−0.3 to 0 eV": 0.32, "0 to 0.3 eV": 0.4, "0 to 1.5 eV": 0.87}, "shares_at_the_fermi_level_percent": {"Fe 3d": 45, "Ta 5d": 18, "Ni 3d": 17, "Rh 4d": 11, "the rest": 8}, "states_at_the_fermi_level_per_eV_per_atom_of_its_element": {"Ta 5d": 0.24, "Fe 3d": 0.61, "Ni 3d": 0.23, "Rh 4d": 0.15}}, "ground_state": {"method": "r²SCAN", "program": "our DFT code", "energy_above_hull_meV_per_atom": 42, "magnetic_order": "ferromagnetic"}, "notes_on_the_results": {"notes": ["Within 1.5 eV of the Fermi level the density of states, per eV and atom and averaged over about 0.1 eV, is highest (1.47) at −1.25 eV. Within 1.5 eV of the Fermi level it is lowest (0.31) at −0.10 eV."]}, "run_times": {"this_property": ["Our DFT code, r²SCAN single point with density of states (4 atoms, 10×10×10 k-mesh, 18×18×18 k-mesh for the density of states, spin-polarised): 38 s on 16 vCPUs (AMD EPYC)."]}}